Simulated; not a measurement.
{"formula": "CsGeAt3", "space_group": "R3m", "property": "refractive index and optical absorption", "method": {"name": "r²SCAN+rVV10 by independent particles, moved to HSE06's gap, without excitons, local fields, phonons or spin–orbit coupling", "program": "dft", "known_error": "In our tests on 54 crystals with direct gaps over 1.2 eV, it missed the refractive index measured below the gap by 3% on average, while Abbe numbers were about a quarter too high, and absorption near the edge was often only half the measured."}, "notes": ["If p, d or f levels of At form a band edge, spin–orbit coupling mixes them, which can shrink the spread between polarisations.", "The onsets share the error of HSE06's gap. We have no test against measurement on compounds of Po or At, and in our tests on 56 of Tl, Pb or Bi, HSE06 without spin–orbit coupling missed the measured gap by 0.5 eV on average, and was usually too wide.", "If this is a halide perovskite, its gap with the coupling is far too narrow: in our tests by 0.5 eV with germanium, and in static cubic cells by 1.1 to 2.1 with tin and 1.5 with lead.", "Coordinates of k are in the reciprocal axes of the conventional cell.", "The remaining notes are on the crystal's structure and ground state.", "Nearly all the compounds of At from which the hull is built are copies of like elements' compounds, so a missing competing phase is likelier than usual.", "Spin–orbit coupling, left out unless a result names it, is strong in At. In our r²SCAN tests it raised four astatides' formation energies by 0.2 eV per At atom, lowered KAtF₄'s by as much, and narrowed the astatides' gaps by up to 0.9 eV.", "The ground state's two gaps alone don't show whether spin–orbit coupling has inverted the bands.", "With spin–orbit coupling a gap in r²SCAN+rVV10 is usually too narrow, unless the bands are inverted, so it needn't be nearer the real one than the gap without."], "caution": "Some of these results are doubtful; see the notes after them.", "values": {"refractive_index_at_long_wavelengths": 2.93, "electronic_permittivity": 8.57, "refractive_index_at_589_nm": 3.37, "refractive_index_at_589_nm_by_polarisation": {"across c": 3.56, "along c": 2.94}, "birefringence_at_long_wavelengths": 0.03, "birefringence_at_589_nm": 0.626, "abbe_number": null, "onset_of_direct_absorption_at_1_per_μm_eV": 0.86, "onset_above_band_gap_eV": 0.02, "onset_of_direct_absorption_at_10_per_μm_eV": 1.66, "direct_absorption_at_589_nm_per_μm": 26, "efficiency_of_an_ideal_solar_cell_0.5_μm_thick_by_direct_absorption_percent": 25.8}, "structure": {"cell": {"a": 8.511, "c": 10.81}, "sites": [["Cs", "3a", 0, 0, 0], ["Ge", "3a", 0, 0, 0.4604], ["At", "9b", 0.1681, 0.8319, 0.3322]], "relaxed_in": "r²SCAN+rVV10", "starting_structure": "a guess, made by putting other elements into another crystal's structure, with its cell estimated from like compounds, by learned potentials and a fit to DFT's volumes"}, "ground_state": {"method": "r²SCAN+rVV10", "program": "dft", "energy_above_hull_meV_per_atom": 0, "magnetic_order": "none"}, "notes_on_the_results": {"notes": ["Every transition is moved up by 0.19 eV, which makes the least direct gap 0.85 eV, as in HSE06. That is also its band gap, to within 0.02 eV.", "The transition across r²SCAN+rVV10's least direct gap, at a point near k = (0.02, 0.01, 1.5), is allowed: its Kane energy 2|p|²/m is 3.22 eV, as a mean over polarisations (0.61 across c and 8.4 along c).", "Some polarisation reaches 1 per μm at 0.85 eV, and at 0.96 eV all of them do, a spread of 0.10 eV. By axis, it is first reached at 0.96 eV across c and 0.85 eV along c.", "Up to 8 eV, the mean ε₂, smoothed by 0.1 eV, has peaks of 10 at 2.7 eV and 6.4 at 6.2 eV.", "Light of 589 nm lies above the direct gap, so the index there is the real part of a complex one, which we haven't tested and which can change fast with the wavelength. The mean index doesn't rise from 656 nm to 486, where it is 3.41 and 2.96, so it has no Abbe number.", "Sunlight (AM1.5G) offers 52.5 mA/cm² above the band gap of 0.84 eV, of which a film 500 nm thick on a mirror, with no reflection at its front, absorbs 50.6. With only the radiative loss of a perfect absorber with that gap, a film's efficiency would be 25.8%.", "Spin–orbit coupling, which is left out, narrows the least direct gap by 0.52 eV, and may move the onsets by as much. A solar cell's efficiency could be far from this one.", "Spin–orbit coupling may invert these bands, which would make this spectrum's edge false.", "The remaining notes are on the crystal's structure and ground state.", "At its size, the gap in r²SCAN+rVV10 is typically 20 to 40% too narrow, by our tests, and can be under half the real one."]}, "run_times": {"this_property": ["HSE06 single point with band energies (5 atoms, 80 k-points, bands at 3 k-points): 93 s on 16 vCPUs (Intel Xeon).", "r²SCAN+rVV10 single point with independent-particle optics, 2 runs (5 atoms, 128 k-points): 42 s (1 k-point for the optics, 10 empty bands) and 18 min (38 empty bands, k·p interpolation between the k-points) on 4 vCPUs (Intel Xeon).", "Together these used 1.7 vCPU-hours."]}}